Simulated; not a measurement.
{"formula": "PdCl2", "space_group": "Pnnm", "property": "relaxed structure and formation energy", "method": {"name": "r²SCAN+rVV10", "program": "dft", "known_error": "On crystals of molecules or chains in our tests, it missed measured formation enthalpies by 0.07 eV per atom and volumes by 3% on average. Its competing phases and elements may have used any of our builds. Put on one zero, their energies agreed within 0.13 meV per atom in nine of ten, but about one magnetic run in fifty ended in another state."}, "notes": ["A learned potential took the relaxation's first steps, and DFT finished it. No distortion of lower symmetry was looked for, except any that an order of spins or orbitals brings, so the crystal may be unstable against one.", "The hull is built from a list of measured and predicted phases of these elements, in the same method. Most of those were relaxed by a learned potential and then loosely by DFT, which in a few left the potential's cell as it was.", "In our tests the cohesive energies of 22 transition metals missed by 0.4 eV per atom on average, and a compound carries its elements' errors in proportion.", "The formation energy is relative to fcc Pd (ferromagnetic in r²SCAN+rVV10, unlike the real metal; the moments lower that metal by about 10 meV per Pd atom) and Cl₂ molecules.", "A real form can lie above another if it is made at high pressure or temperature. DFT can also misrank two forms, as r²SCAN puts rutile above anatase, and hcp Co above bcc."], "caution": "Some of these results are doubtful; see the notes after them.", "structure": {"cell": {"a": 3.675, "b": 10.851, "c": 3.374}, "sites": [["Pd", "2a", 0, 0, 0], ["Cl", "4g", 0.3325, 0.3654, 0]], "relaxed_in": "r²SCAN+rVV10", "before_relaxation": {"source": "a measured one from the Crystallography Open Database", "space_group": "Pnnm", "cell": {"a": 3.81, "b": 11, "c": 3.34}, "sites": [["Pd", "2a", 0, 0, 0], ["Cl", "4g", 0.327, 0.368, 0]]}}, "values": {"formation_energy_eV_per_atom": -0.675, "energy_above_hull_meV_per_atom": 36, "cohesive_energy_eV_per_atom": 3.03, "band_gap_eV": 0.97, "gap_is_direct": false, "least_direct_gap_eV": 1.44, "density_g_per_cm3": 4.38, "volume_Å3_per_atom": 22.43, "magnetic_order": "none", "dimensions_of_bonding": 1, "is_polar": false, "nearest_neighbours_Å": {"Pd–Cl": 2.32}, "neighbours": {"Pd": "4 Cl at 2.32 Å [PdCl₄ square, angles 86 to 94°]", "Cl": "2 Pd at 2.32 Å (94° apart)"}, "shortest_distances_of_other_pairs_Å": {"Pd–Pd": 3.37}, "lowest_mixture_of_other_formulas": [{"formula": "PdCl3", "space_group": "C2/c", "share_of_atoms": 0.889, "formation_energy_eV_per_atom": -0.661, "structure_is_by_analogy": true}, {"formula": "Pd", "share_of_atoms": 0.111}], "energy_above_that_mixture_meV_per_atom": -88}, "measured": ["Measured at an unlisted temperature: a = 3.810 Å, b = 11.000 Å and c = 3.340 Å (Zeitschrift für Kristallographie 100, 189, 1938; COD 1010447). Cells that old were often given in kX units, and so may be 0.2% too short. The relaxed volume is 3.9% smaller. In the measured cell, the relaxed fractional coordinates put every atom within 0.04 Å of its measured place.", "Measured on PdCl2 (phase not stated): cohesive energy 2.83 eV per atom (heats of formation).", "Measured: density 4 g/cm³ (orthorhombic, 291 K).", "Measured: density 4 g/cm³ (rhombic).", "Measured: formation enthalpy -0.6561 eV/atom (298 K).", "Measured: formation enthalpy -41.39 kcal/mol (orthorhombic, 298 K).", "Measured: volume 23.33 Å³/atom (diffraction)."], "notes_on_the_results": {"notes": ["Through its 4 Cl, Pd shares edges with 2 Pd.", "The strongest bonds, judged by their lengths, form chains, and the shortest contact between those is Cl–Cl at 3.53 Å.", "The crystal lies 36 meV per atom above another structure of this formula, one from the Materials Project in space group P2_1/c. That structure has a formation energy of −0.712 eV per atom and 21.7 Å³ per atom, and is listed with 6 atoms in its primitive cell. On its own mesh of k-points, that structure's gap is 0.8 eV in r²SCAN+rVV10 (a full calculation, which looks between those k-points, may find it up to 1 eV narrower, or closed).", "No moments survive from a start with parallel spins.", "The band gap is indirect, from Γ to a point near k = (0, 0, 0.27). The least direct gap lies at a point near k = (0.43, 0.06, 0.26). Here k is in the reciprocal axes of the conventional cell.", "In our tests on compounds of Rh, Ir, Pd, Pt or Au with oxygen or a halogen, so narrow a gap in r²SCAN+rVV10 was typically 45 to 65% narrower than HSE06's, which may itself be too wide."]}, "run_times": {"relaxation_and_ground_state": ["r²SCAN+rVV10 single point (6 atoms, 60 k-points, spin-polarised): 10 s on 4 vCPUs (Intel Xeon).", "r²SCAN+rVV10 relaxation (6 atoms, 60 k-points, 8 steps): 30 s on 4 vCPUs (Intel Xeon).", "r²SCAN+rVV10 relaxation (6 atoms, 300 k-points, 2 steps): 6 s on 16 vCPUs (Intel Xeon).", "r²SCAN+rVV10 single point with band energies, 3 runs (6 atoms, 72 k-points): from 13 s (bands at 60 k-points) to 24 s (bands at 111 k-points) on 4 vCPUs (Intel Xeon), summing to 50 s.", "Together these used 7.6 vCPU-minutes."]}}